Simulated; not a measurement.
{"formula": "LaCr(AsO4)2", "space_group": "P-3m1", "property": "orbital make-up of the electronic states", "method": {"name": "r²SCAN+U (U = 1 eV on Cr), with Löwdin's projections of the states", "program": "our DFT code", "known_error": "In our tests on eleven compounds of Cr to Ni, VASP's U, which acts on other orbitals than our DFT code's, gave the d states 1 to 9 points more of the valence edge, in one made the lowest empty state another band's, and moved the d states' centre up by up to 0.4 eV and the anion's p down by up to 0.6 in the five where those were compared, while another choice of orbitals often changes a share by 10 to 60% of itself."}, "notes": ["Our DFT code projects the states on free atoms' orbitals, made orthogonal by Löwdin's method, and our own script averages over energy, so counts and shares are approximate.", "A shell's centre is the mean energy of the middle 80% of its filled states, over all its element's atoms, and its marks are the means around their 10% and 90% points. Its count includes its share of the bonds, so a formally empty shell has one too.", "What a shell has below the lowest energy that is counted, as in the 2s bands of N, O and F, is left out, so its count can be short.", "Energies are from the valence-band top, and states are counted down to −12 eV, or −17 for As 4s. A shell may have gaps between its marks, so its centre is a mean and needn't be a level. Weight in a distant band can pull a mark far out, and the centre too.", "The U lowers the filled states of the shell that it acts on and raises the empty ones, so these figures depend on its size.", "The shares of the highest filled and the lowest empty state are means over any states that are degenerate with them. Those within 0.3 eV can differ, since a flatter band nearby can outweigh that state.", "The rest of the states lies in shells that aren't named, such as most elements' outer s, or in no orbital, as between the atoms. Most metals' empty p shells aren't projected on, so their neighbours' counts and shares take in part of that weight.", "The d shell of La is wide enough to take in part of the neighbours' states, so its weight in the filled states can be too high.", "The f shell of La is empty in the free atom, so its count is mixed in from other states, and its weight in the filled states depends much on the projection.", "The remaining notes are on the crystal's structure and ground state.", "In our tests on oxides, the gap in r²SCAN with a U missed measured ones by 0.5 eV on average, and was about as often too wide as too narrow.", "r²SCAN+U can choose the wrong magnetic order, or give one to a crystal that really has none."], "structure": {"cell": {"a": 5.335, "c": 6.779}, "sites": [["La", "1a", 0, 0, 0], ["Cr", "1b", 0, 0, 0.5], ["As", "2d", "1/3", "2/3", 0.2378], ["O", "2d", "1/3", "2/3", 0.9915], ["O", "6i", 0.1593, 0.8407, 0.3086]], "relaxed_in": "r²SCAN+U (U = 1 eV on Cr)", "starting_structure": "a calculated one from the Alexandria database"}, "values": {"filled_shells": {"La 5d": {"electrons_per_atom": 1.0, "centre_eV": -3.02, "lower_mark_eV": -5.9, "upper_mark_eV": -1.0}, "La 4f": {"electrons_per_atom": 0.2, "centre_eV": -2.14, "lower_mark_eV": -5.1, "upper_mark_eV": -0.8}, "Cr 3d": {"electrons_per_atom": 4.0, "centre_eV": -2.1, "lower_mark_eV": -5.8, "upper_mark_eV": -0.1}, "As 4s": {"electrons_per_atom": 0.5, "centre_eV": -8.9, "lower_mark_eV": -9.4, "upper_mark_eV": -6.4}, "As 4p": {"electrons_per_atom": 1.1, "centre_eV": -5.12, "lower_mark_eV": -6.4, "upper_mark_eV": -2.5}, "O 2p": {"electrons_per_atom": 4.9, "centre_eV": -2.82, "lower_mark_eV": -6.4, "upper_mark_eV": -0.9}}, "shares_within_0.3_eV_of_the_valence_band_top_percent": {"Cr 3d": 55, "O 2p": 40, "La 5d": 1, "As 4p": 1, "the rest": 3}, "shares_within_0.3_eV_of_the_conduction_band_bottom_percent": {"Cr 3d": 61, "O 2p": 16, "As 4s": 6, "La 5d": 1, "La 4f": 1, "As 4p": 1, "the rest": 14}, "shares_of_the_highest_filled_state_percent": {"Cr 3d": 53, "O 2p": 42, "La 5d": 1, "the rest": 3}, "shares_of_the_lowest_empty_state_percent": {"Cr 3d": 61, "O 2p": 16, "As 4s": 7, "La 5d": 2, "La 4f": 1, "the rest": 14}}, "ground_state": {"method": "r²SCAN+U", "program": "our DFT code", "energy_above_hull_meV_per_atom": 90, "magnetic_order": "antiferromagnetic"}, "run_times": {"this_property": ["Our DFT code, r²SCAN+U single point with density of states (24 atoms, 6×6×6 k-mesh, 12×12×12 k-mesh for the density of states, spin-polarised): 2.9 min on 16 vCPUs (AMD EPYC)."]}}